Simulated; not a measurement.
{"formula": "Cu2In2SeS3", "space_group": "C2", "property": "point defect", "of": {"defect": "interstitial H"}, "method": {"name": "HSE06 supercell at one k-point, with the atoms held where r²SCAN left them after a search in PBEsol, and corrected for its size", "program": "VASP 6.6.1, with our DFT code for the band gap and the permittivities, and pydefect 0.10.1 for the correction", "known_error": "Hydrogen's levels were 0.09 eV from measured ones on average in eight semiconductors."}, "notes": ["Charges from +1 to −1 were calculated, in a supercell of 48 atoms whose images lie 10.5 Å apart. There, at one mean-value k-point, away from Γ, VASP relaxed 14 defect structures with PBEsol, and then, with r²SCAN, the best at each charge that the defect held. A relaxation stops, often at its first step in the second functional, once it is predicted to gain under 4 meV more in the first or 8 meV in the second, and that gain is counted. One that runs out of steps may have up to 50 meV left. The size correction (after Kumagai and Oba) uses a static permittivity of 11.1 to 11.9 by axis, from our DFT code's perturbation theory with r²SCAN. That functional gives this crystal a direct gap of only 0.29 eV, so the permittivity is a rough one, from a coarse k-mesh that avoids the points of high symmetry.", "Only its likeliest places were calculated, so a lower one may have been missed. Only the nearest neighbours are listed, so longer bonds may be left out.", "A shallow level's depth isn't the hybrid's own, since the model takes its mass and permittivity from the study in r²SCAN.", "The remaining notes are on the crystal's structure and ground state.", "r²SCAN puts Cu's and Ag's filled d levels too high, so such a compound's gap is typically 0.6 to 1.1 eV too narrow, and can close."], "structure": {"cell": {"a": 12.565, "b": 5.593, "c": 5.586, "beta": 116.28}, "sites": [["Cu", "4c", 0.1324, 0, 0.3984], ["In", "4c", 0.1263, 0.4805, 0.8717], ["Se", "2a", 0, 0.7727, 0], ["S", "2b", 0, 0.2086, 0.5], ["S", "4c", 0.25, 0.7368, 0.7243]], "relaxed_in": "r²SCAN", "starting_structure": "a calculated one from the Open Quantum Materials Database"}, "values": {"host_band_gap_eV": 1.09, "stable_charges": [1, 0], "transition_levels": [{"charges": "+1/0", "above_valence_band_eV": 1.08, "below_conduction_band_eV": 0.01, "kind": "shallow donor"}]}, "ground_state": {"method": "r²SCAN", "program": "our DFT code", "energy_above_hull_meV_per_atom": 3, "magnetic_order": "none"}, "notes_on_the_results": {"notes": ["VASP then ran HSE06 on three of the defect's structures and on the perfect cell, with the atoms held. Those are the states that were stable in r²SCAN or might become so, and the hybrid hasn't tested any other charge. The valence-band top is the perfect cell's highest level, moved by r²SCAN's step from its k-point to the true top, and the gap of 1.1 eV is HSE06's by our DFT code.", "As the Fermi level rises through the gap, the defect's charge goes from +1 to 0. (+1/0) is shallow: no deeper state of its electron was found, and a hydrogen-like model with a calculated band mass of 0.11 free-electron masses binds it by roughly 0.011 eV. No negative state was found to be stable in the gap (though the crossing (+1/−1) lies only 0.03 eV inside the conduction band).", "Counting from the valence-band top, the study from r²SCAN's energies, in the same gap, has (+1/−1) at 1.07 eV.", "At a charge of +1, it has 1 S at 1.36 Å."]}, "run_times": {"this_property": ["Our DFT code, r²SCAN single point (8 atoms, 48 k-points): 8 s on 4 vCPUs (AMD EPYC).", "Our DFT code, HSE06 single point (8 atoms, 100 k-points): 77 s on 16 vCPUs (AMD EPYC).", "Our DFT code, r²SCAN single point with band energies (8 atoms, 135 k-points, bands at 4 k-points): 17 s on 4 vCPUs (AMD EPYC).", "Our DFT code, r²SCAN DFPT permittivity and Born charges with their ground state (8 atoms, 48 k-points): 1.9 min on 16 vCPUs (AMD EPYC).", "Our DFT code, r²SCAN DFPT Γ-point phonons with their ground state (8 atoms, 48 k-points): 12 min on 16 vCPUs (AMD EPYC).", "pydefect, finite-size charge corrections, 16 runs: 1 to 2 s each on 4 vCPUs (AMD EPYC), summing to 27 s.", "Its runs, timed or not, include those on the perfect crystal, and the semilocal search for the defect's structures."]}}